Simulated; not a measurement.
{"formula": "V9O17", "space_group": "P-1", "property": "relaxed structure and formation energy", "method": {"name": "r²SCAN", "program": "dft", "known_error": "On oxides and halides in our tests, it missed measured formation enthalpies by 0.07 eV per atom and volumes by 1% on average. Its competing phases and elements may have used one too. Put on one zero, their energies agreed within 0.13 meV per atom in nine of ten, but about one magnetic run in fifty ended in another state."}, "notes": ["The hull is built from a list of measured and predicted phases of these elements, in the same method. Most of those were relaxed by a learned potential and then loosely by DFT, which in a few left the potential's cell as it was.", "In our tests the cohesive energies of 22 transition metals missed by 0.4 eV per atom on average, and a compound carries its elements' errors in proportion.", "The states at the Fermi level are averaged over about 0.1 eV.", "A label such as V1 counts that element's sites, in the structure's order.", "The formation energy is relative to bcc V and O₂ molecules.", "Our list of phases has no other structure of this formula, so none was compared.", "The relaxed crystal is itself among the listed phases, one from the Materials Project.", "Without a U, r²SCAN can turn an insulating oxide or halide with moments into a metal.", "r²SCAN can give a metal moments that are too large, or that the real one lacks, and can choose the wrong order."], "values": {"formation_energy_eV_per_atom": -2.652, "energy_above_hull_meV_per_atom": 3, "cohesive_energy_eV_per_atom": 6.13, "band_gap_eV": 0.0, "states_at_fermi_level_per_eV_per_atom": 0.27, "unenhanced_sommerfeld_coefficient_mJ_per_K2_per_mol_of_atoms": 0.62, "density_g_per_cm3": 4.71, "volume_Å3_per_atom": 9.9, "magnetic_order": "ferromagnetic", "kind_of_order_is_decided_in_this_method": true, "net_moment_μB_per_formula_unit": 11.0, "dimensions_of_bonding": 3, "is_polar": false, "nearest_neighbours_Å": {"V–O": 1.73}, "neighbours": {"V1, V2, V3, V4, V9 and V10": "6 O at 1.81 to 2.11 Å [VO₆ octahedron, uneven bonds, angles 80 to 100°]", "V5, V6 and V8": "6 O at 1.74 to 2.15 Å [VO₆ octahedron, uneven bonds, angles 76 to 105°]", "V7": "6 O (1 at 1.73 and 5 at 1.95 to 2.13 Å) [VO₆ octahedron, uneven bonds, angles 76 to 108°]", "O1 and O4": "3 V (1 at 1.73 to 1.74 and 2 at 1.95 to 2.12 Å)", "O2, O3, O5, O6, O7, O8, O10, O11, O13, O14, O16 and O17": "3 V at 1.79 to 2.08 Å", "O9 and O12": "4 V at 1.95 to 2.15 Å", "O15": "4 V at 1.96 to 2.13 Å"}, "shortest_distances_of_other_pairs_Å": {"V–V": 2.77}, "lowest_mixture_of_other_formulas": [{"formula": "V6O11", "space_group": "P-1", "share_of_atoms": 0.654, "formation_energy_eV_per_atom": -2.664, "structure_is_from": "the Materials Project"}, {"formula": "VO2", "space_group": "C2/m", "share_of_atoms": 0.346, "formation_energy_eV_per_atom": -2.638, "structure_is_from": "our own calculations"}], "energy_above_that_mixture_meV_per_atom": 3}, "measured": ["Measured: volume 9.96 Å³/atom (diffraction)."], "structure": {"cell": {"a": 5.413, "b": 6.989, "c": 14.512, "alpha": 96.88, "beta": 90.86, "gamma": 108.97}, "sites": [["V", "1a", 0, 0, 0], ["V", "1c", 0, 0.5, 0], ["V", "2i", 0.1758, 0.4095, 0.7728], ["V", "2i", 0.1717, 0.9116, 0.7769], ["V", "2i", 0.2504, 0.8928, 0.337], ["V", "2i", 0.2514, 0.4033, 0.3396], ["V", "2i", 0.3055, 0.8082, 0.5446], ["V", "2i", 0.2992, 0.3068, 0.5407], ["V", "2i", 0.4027, 0.788, 0.1118], ["V", "2i", 0.4099, 0.2909, 0.1131], ["O", "2i", 0.0353, 0.8146, 0.4555], ["O", "2i", 0.0545, 0.6339, 0.1278], ["O", "2i", 0.0524, 0.116, 0.7293], ["O", "2i", 0.1125, 0.7661, 0.6387], ["O", "2i", 0.1233, 0.2921, 0.0379], ["O", "2i", 0.1326, 0.6032, 0.3069], ["O", "2i", 0.1919, 0.2563, 0.2222], ["O", "2i", 0.2252, 0.0377, 0.8956], ["O", "2i", 0.2959, 0.5399, 0.4795], ["O", "2i", 0.2835, 0.6909, 0.805], ["O", "2i", 0.2966, 0.0079, 0.0808], ["O", "2i", 0.3497, 0.1867, 0.4052], ["O", "2i", 0.3639, 0.6687, 0.9892], ["O", "2i", 0.3872, 0.4479, 0.66], ["O", "2i", 0.463, 0.1075, 0.571], ["O", "2i", 0.4635, 0.4124, 0.8451], ["O", "2i", 0.4762, 0.9408, 0.2469]], "relaxed_in": "r²SCAN", "before_relaxation": {"source": "a calculated one from the Materials Project", "space_group": "P-1", "cell": {"a": 5.565, "b": 7.117, "c": 14.73, "alpha": 96.29, "beta": 90.45, "gamma": 108.24}, "sites": [["V", "1a", 0, 0, 0], ["V", "1c", 0, 0.5, 0], ["V", "2i", 0.1579, 0.4116, 0.7742], ["V", "2i", 0.1743, 0.9108, 0.7704], ["V", "2i", 0.2434, 0.8901, 0.3428], ["V", "2i", 0.2498, 0.3869, 0.338], ["V", "2i", 0.3071, 0.8112, 0.5416], ["V", "2i", 0.3093, 0.3147, 0.5448], ["V", "2i", 0.4159, 0.7985, 0.1181], ["V", "2i", 0.4289, 0.301, 0.1102], ["O", "2i", 0.039, 0.819, 0.4523], ["O", "2i", 0.0498, 0.6301, 0.128], ["O", "2i", 0.0512, 0.123, 0.7281], ["O", "2i", 0.1069, 0.7725, 0.6466], ["O", "2i", 0.1242, 0.2912, 0.0336], ["O", "2i", 0.1305, 0.6054, 0.3066], ["O", "2i", 0.1983, 0.2599, 0.2247], ["O", "2i", 0.2047, 0.0268, 0.8918], ["O", "2i", 0.291, 0.5254, 0.4757], ["O", "2i", 0.2918, 0.6971, 0.807], ["O", "2i", 0.2982, 0.0215, 0.0805], ["O", "2i", 0.3481, 0.1836, 0.4041], ["O", "2i", 0.3534, 0.6673, 0.9911], ["O", "2i", 0.3846, 0.4533, 0.6619], ["O", "2i", 0.4647, 0.1167, 0.5696], ["O", "2i", 0.4695, 0.425, 0.8468], ["O", "2i", 0.4741, 0.9389, 0.2501]]}}, "notes_on_the_results": {"notes": ["DFT reaches this structure both by itself and after a learned potential has taken the relaxation's first steps. No distortion of lower symmetry was looked for, except any that an order of spins or orbitals brings, so the crystal may be unstable against one."]}, "run_times": {"relaxation_and_ground_state": ["The learned potential PET-OMat, first guess at the structure, which DFT may not use (52 atoms): 10 s on 4 vCPUs (Intel Xeon).", "r²SCAN single point, 60 runs: from 24 s (52 atoms, 60 k-points, light settings) to 10 min (104 atoms, 96 k-points, spin-polarised) on 16 vCPUs, summing to 1.9 h.", "r²SCAN relaxation, 8 runs (spin-polarised): from 2.7 min (52 atoms, 30 k-points, 12 steps) to 13 min (52 atoms, 80 k-points, 18 steps) on 16 vCPUs (AMD EPYC), summing to 70 min.", "r²SCAN single point with band energies, 4 runs (52 atoms, 192 k-points, spin-polarised): from 3.1 min (bands at 29 k-points) to 4.9 min (bands at 124 k-points) on 16 vCPUs (AMD EPYC), summing to 16 min.", "Together these used 53 vCPU-hours."]}}